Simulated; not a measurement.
{"formula": "Sc2Pt2SbAs", "space_group": "Pm", "property": "band gap", "method": {"name": "HSE06, without phonons or spin–orbit coupling, but for the values that name the coupling", "program": "dft", "known_error": "In our tests on nine compounds of Pd, Pt or Ir without moments, none an oxide, fluoride or chloride, HSE06 missed the measured gap by 0.3 eV on average, either way."}, "notes": ["The change that spin–orbit coupling makes to the gap is from HSE06 made self-consistent with it."], "caution": "Some of these results are doubtful; see the notes after them.", "values": {"band_gap_eV": 0.42, "gap_type": "direct", "valence_top_at": "Γ", "conduction_bottom_at": "Γ", "least_direct_gap_eV": 0.42, "band_gap_with_spin_orbit_eV": 0.22, "least_direct_gap_with_spin_orbit_eV": 0.22}, "structure": {"cell": {"a": 10.818, "b": 4.419, "c": 10.82, "beta": 109.51}, "sites": [["Sc", "1a", 0, 0, 0], ["Sc", "1a", 0.2412, 0, 0.7442], ["Sc", "1a", 0.4882, 0, 0.4928], ["Sc", "1a", 0.7365, 0, 0.2499], ["Sc", "1b", 0.1224, 0.5, 0.3723], ["Sc", "1b", 0.3654, 0.5, 0.124], ["Sc", "1b", 0.611, 0.5, 0.8658], ["Sc", "1b", 0.8673, 0.5, 0.6249], ["Pt", "1a", 0.2439, 0, 0.4957], ["Pt", "1a", 0.489, 0, 0.2481], ["Pt", "1a", 0.7413, 0, 0.9964], ["Pt", "1a", 0.9957, 0, 0.7515], ["Pt", "1b", 0.121, 0.5, 0.1237], ["Pt", "1b", 0.3614, 0.5, 0.8678], ["Pt", "1b", 0.6121, 0.5, 0.616], ["Pt", "1b", 0.8632, 0.5, 0.3731], ["Sb", "1a", 0.4894, 0, 0.9955], ["Sb", "1a", 0.7409, 0, 0.7459], ["Sb", "1a", 0.9916, 0, 0.4973], ["Sb", "1b", 0.8664, 0.5, 0.1223], ["As", "1a", 0.2439, 0, 0.2479], ["As", "1b", 0.1186, 0.5, 0.873], ["As", "1b", 0.366, 0.5, 0.6195], ["As", "1b", 0.6145, 0.5, 0.372]], "relaxed_in": "r²SCAN", "starting_structure": "a calculated one from the Open Quantum Materials Database"}, "ground_state": {"method": "r²SCAN", "program": "dft", "energy_above_hull_meV_per_atom": 23, "band_gap_eV": 0.2, "band_gap_with_spin_orbit_eV": 0.0, "magnetic_order": "none"}, "notes_on_the_results": {"notes": ["In so narrow a gap the coupling may have inverted the bands, which this calculation doesn't check."]}, "run_times": {"this_property": ["HSE06 single point with band energies, 3 runs (24 atoms): from 58 s (20 k-points, bands at 7 k-points) to 82 s (48 k-points, bands at 5 k-points) on 32 vCPUs (AMD EPYC), summing to 3.5 min.", "HSE06 single point with band energies, 2 runs (24 atoms, 12 k-points): 38 s (bands at 3 k-points) and 82 s (bands at 7 k-points) on 16 vCPUs (AMD EPYC).", "HSE06 single point (24 atoms, 20 k-points): 31 s on 32 vCPUs (AMD EPYC).", "HSE06+SOC single point (24 atoms, 20 k-points): 6.2 min on 32 vCPUs (AMD EPYC).", "HSE06+SOC single point with band energies, 3 runs (24 atoms, 20 k-points, bands at 7 k-points): 28 to 38 min each on 16 vCPUs (Intel Xeon), summing to 1.7 h.", "Together these used 32 vCPU-hours."]}}